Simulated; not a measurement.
{"formula": "MgCdSi2As4", "space_group": "I-4", "property": "point defect", "of": {"defect": "C on As's site"}, "method": {"name": "DD-RSH-CAM supercell at one k-point, with the atoms held where r²SCAN left them after a search in PBEsol, and corrected for its size", "program": "VASP 6.6.1, with our DFT code for the band gap and the permittivities, and pydefect 0.10.1 for the correction", "known_error": "Four deep acceptors' levels were 0.4 to 1.2 eV deeper than measured."}, "notes": ["Charges from +1 to −1 were calculated, in a supercell of 48 atoms whose images lie 10.8 Å apart. There, at one mean-value k-point, away from Γ, VASP relaxed nine defect structures with PBEsol, and then, with r²SCAN, the best at each charge that the defect held. A relaxation stops, often at its first step in the second functional, once it is predicted to gain under 4 meV more in the first or 8 meV in the second, and that gain is counted. One that runs out of steps may have up to 50 meV left. The size correction (after Kumagai and Oba) uses a static permittivity of 12.0 to 12.3 by axis.", "Only the nearest neighbours are listed, so longer bonds may be left out.", "The remaining notes are on the crystal's structure and ground state.", "The gap in r²SCAN is typically 20 to 30% too narrow, by our tests."], "caution": "Some of these results are doubtful; see the notes after them.", "values": {"host_band_gap_eV": 1.94, "stable_charges": [0, -1], "transition_levels": [{"charges": "0/-1", "above_valence_band_eV": null, "below_conduction_band_eV": null}]}, "structure": {"cell": {"a": 5.913, "c": 10.823}, "sites": [["Mg", "2a", 0, 0, 0], ["Cd", "2c", 0, 0.5, 0.25], ["Si", "2b", 0, 0, 0.5], ["Si", "2d", 0, 0.5, 0.75], ["As", "8g", 0.2114, 0.2535, 0.6229]], "relaxed_in": "r²SCAN", "starting_structure": "a calculated one from the Open Quantum Materials Database"}, "ground_state": {"method": "r²SCAN", "program": "our DFT code", "energy_above_hull_meV_per_atom": 0, "magnetic_order": "none"}, "notes_on_the_results": {"notes": ["VASP then ran DD-RSH-CAM on two of the defect's structures and on the perfect cell, with the atoms held. Those are the states that were stable in r²SCAN or might become so, and the hybrid hasn't tested any other charge. The valence-band top is the perfect cell's highest level, moved by r²SCAN's step from its k-point to the true top, and the gap of 1.9 eV is DD-RSH-CAM's by our DFT code. DD-RSH-CAM's share of exact exchange falls from 100% at short range to 10% at long range, which is the inverse of the crystal's electronic permittivity, and is half way between at 0.4 Å.", "A carrier is widely spread in the hybrid. In so small a cell its exchange with itself and the size correction then make its level too deep, so that isn't settled. In our tests such acceptors came out 0.15 to 0.35 eV deeper than measured.", "As the Fermi level rises through the gap, the defect's charge goes from 0 to −1. (0/−1) isn't settled, and came out 0.18 eV above the valence-band top and 1.76 eV below the conduction-band bottom. No positive state was found to be stable in the gap.", "Counting from the valence-band top, the study from r²SCAN's energies, in HSE06's gap of 1.9 eV, has (0/−1) shallow, about 0.033 eV from the valence-band top by a hydrogen-like model.", "At a charge of −1, it has 2 Si at 1.85 Å, 1 Mg at 2.22 Å and 1 Cd at 2.34 Å, where As had 2 Si at 2.36 Å, 1 Mg at 2.61 Å and 1 Cd at 2.66 Å. At a charge of 0, with one unpaired electron and 50% of the atoms' spin on six As, it has 2 Si at 1.85 Å, 1 Mg at 2.21 Å and 1 Cd at 2.33 Å, where As had 2 Si at 2.36 Å, 1 Mg at 2.61 Å and 1 Cd at 2.66 Å.", "At a charge of 0 a carrier has a wide orbital, which in so small a cell gains up to 0.18 eV too much by exchange with itself, so it may be bound that much less."]}, "run_times": {"this_property": ["Our DFT code, r²SCAN DFPT permittivity and Born charges with their ground state (8 atoms, 75 k-points, 7×7×7 k-mesh for the density and further k-points of its own for the field's response): 52 s on 16 vCPUs (AMD EPYC).", "Our DFT code, RPA@r²SCAN dielectric matrix at one q-point with its ground state (8 atoms, 4 k-points, 789 empty bands, 150 eV screening cutoff): 9 s on 16 vCPUs (AMD EPYC).", "Our DFT code, DD-RSH-CAM single point (8 atoms, 4×4×4 k-mesh): 43 s on 16 vCPUs (AMD EPYC).", "Our DFT code, DD-RSH-CAM's screened stand-in single point with band energies (8 atoms, 4×4×4 k-mesh, bands at 4 k-points): 39 s on 16 vCPUs (AMD EPYC).", "Our DFT code, r²SCAN single point (8 atoms, 4×4×4 k-mesh): 8 s on 4 vCPUs (Intel Xeon 6975P-C).", "Our DFT code, HSE06 single point with band energies (8 atoms, 4×4×4 k-mesh, bands at 4 k-points): 51 s on 16 vCPUs (Intel Xeon).", "Our DFT code, r²SCAN single point with band energies (8 atoms, 5×5×5 k-mesh, bands at 4 k-points): 10 s on 4 vCPUs (Intel Xeon Platinum 8259CL).", "Our DFT code, r²SCAN DFPT Γ-point phonons, permittivity and Born charges with their ground state (8 atoms, 75 k-points, 7×7×7 k-mesh for the density and further k-points of its own for the field's response): 2.8 min on 4 vCPUs (Intel Xeon 6975P-C).", "pydefect, finite-size charge corrections, 11 runs: 2 to 3 s each on 4 vCPUs, summing to 29 s.", "Its runs, timed or not, include those on the perfect crystal, and the semilocal search for the defect's structures."]}}